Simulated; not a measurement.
{"formula": "RbH2I3O9", "space_group": "P1", "property": "point defect", "of": {"defect": "Sr on Rb's site", "site": ["Rb", "1a", 0.2767, 0.63, 0.3044]}, "method": {"name": "r²SCAN supercell at one k-point, searched from several starting structures in PBEsol, corrected for its size, and set against HSE06's band edges", "program": "VASP 6.6.1, with our DFT code for the band edges and the permittivity, and pydefect 0.10.1 for the correction"}, "notes": ["Charges from +1 to −1 were calculated, in a supercell of 60 atoms whose images lie 10.0 Å apart. There, at one mean-value k-point, away from Γ, VASP relaxed eleven defect structures with PBEsol, and then, with r²SCAN, the best at each charge that the defect held. A relaxation stops, often at its first step in the second functional, once it is predicted to gain under 4 meV more in the first or 8 meV in the second, and that gain is counted. One that runs out of steps may have up to 50 meV left. The size correction (after Kumagai and Oba) uses a static permittivity of 6.9 to 14.0 by axis. Of two sites it is on the one that is lowest at a charge of +1, by 0.19 eV in PBEsol. Its other charges were started only there, and on another site its levels may differ.", "The band edges are HSE06's, by our DFT code, 4.8 eV apart. Aligned by the mean electrostatic potential, HSE06's valence-band top lies 0.56 eV below r²SCAN's, and its conduction-band bottom 0.33 eV above r²SCAN's, whose gap is 3.95 eV with the supercell's settings. These values leave out spin–orbit coupling, which narrows the ground state's gap by 0.10 eV. Unless it is said below, a deep level stays put while those edges move, so its depth changes by that edge's shift.", "Only the nearest neighbours are listed, so longer bonds may be left out.", "The remaining notes are on the crystal's structure and ground state.", "The gap in r²SCAN is typically 20 to 30% too narrow, by our tests."], "caution": "Some of these results are doubtful; see the notes after them.", "values": {"stable_charges": null, "transition_levels": null, "formation_energy_with_fermi_level_at_valence_band_top_eV": null, "formation_energy_with_fermi_level_in_mid_gap_eV": null}, "structure": {"cell": {"a": 7.482, "b": 7.591, "c": 8.245, "alpha": 77.96, "beta": 85.04, "gamma": 82.76}, "sites": [["Rb", "1a", 0, 0, 0], ["Rb", "1a", 0.2767, 0.63, 0.3044], ["H", "1a", 0.1271, 0.8703, 0.6398], ["H", "1a", 0.1652, 0.3113, 0.6815], ["H", "1a", 0.5654, 0.2275, 0.4782], ["H", "1a", 0.7156, 0.4057, 0.8189], ["I", "1a", 0.2992, 0.5148, 0.8151], ["I", "1a", 0.4918, 0.1343, 0.2321], ["I", "1a", 0.5409, 0.9434, 0.8007], ["I", "1a", 0.7482, 0.6876, 0.4878], ["I", "1a", 0.7844, 0.5016, 0.0652], ["I", "1a", 0.9771, 0.1483, 0.4664], ["O", "1a", 0.0022, 0.5773, 0.0563], ["O", "1a", 0.0472, 0.355, 0.5002], ["O", "1a", 0.1034, 0.0015, 0.6488], ["O", "1a", 0.1792, 0.6534, 0.6457], ["O", "1a", 0.2297, 0.287, 0.7861], ["O", "1a", 0.2734, 0.0584, 0.2426], ["O", "1a", 0.3763, 0.7886, 0.9009], ["O", "1a", 0.4482, 0.2426, 0.4249], ["O", "1a", 0.4534, 0.3532, 0.0944], ["O", "1a", 0.5212, 0.4798, 0.7162], ["O", "1a", 0.5509, 0.851, 0.4999], ["O", "1a", 0.5955, 0.0179, 0.985], ["O", "1a", 0.6788, 0.6124, 0.308], ["O", "1a", 0.7409, 0.7832, 0.7954], ["O", "1a", 0.7581, 0.1626, 0.5759], ["O", "1a", 0.8251, 0.2812, 0.2043], ["O", "1a", 0.8308, 0.3875, 0.8754], ["O", "1a", 0.9103, 0.8381, 0.3819]], "relaxed_in": "r²SCAN", "starting_structure": "a measured one from the Crystallography Open Database"}, "ground_state": {"method": "r²SCAN", "program": "our DFT code", "energy_above_hull_meV_per_atom": 0, "magnetic_order": "none"}, "notes_on_the_results": {"notes": ["The defect's levels aren't settled, since at a charge of −1 the whole cell rearranged. Started from the same rearrangement, the perfect supercell gains nothing that matters in PBEsol, so the rearrangement is the defect's own, and reaches too far for this cell.", "The study goes on without counting those runs of the defect, so none of the numbers below is settled. That leaves no calculated state at a charge of −1, though one there may be stable. It may lie far lower, so any formation energy below may be far too high, and any charge beyond those that were calculated is a guess. As the Fermi level rises through the gap, the defect's charge goes from +1 to 0. (+1/0) lies 3.60 eV above the valence-band top and 1.24 eV below the conduction-band bottom. A missing state could only deepen the donor level.", "At a charge of +1, it has 8 O at 2.56 to 3.54 Å, where Rb had 10 O at 2.88 to 3.49 Å (of which 2 O are now 3.46 to 3.86 Å away), and lies 0.4 Å off the site. At a charge of 0, with one unpaired electron and 61% of the atoms' spin on one I and one O, it has 7 O at 2.51 to 2.92 Å, where Rb had 10 O at 2.88 to 3.49 Å (of which 3 O are now 3.53 to 3.82 Å away), and lies 0.4 Å off the site.", "Formation energy, not settled: 1.63 eV with the Fermi level in mid-gap (−0.80 eV at the valence-band top and 2.80 eV at the conduction-band bottom), with chemical potentials, counted from the elements at 0 K, of −8.53 eV for Sr and −4.15 eV for Rb, in equilibrium with solid H₂O from the Materials Project, solid RbIO₃ from the Materials Project and solid SrHI₃O₉ from OQMD. By these energies the crystal can't form from H₂, I₂ and O₂ at 1000 K and 1 bar (−0.71 eV for H, −1.06 eV for I and −1.10 eV for O), so the growth that needs the least of those gases is taken, whether or not it is the best. Where the energy is below zero, the defect would form until it had moved the Fermi level.", "At a charge of 0 the defect can capture a hole from the valence-band top, which frees 3.60 eV. Its luminescence isn't settled, since its levels aren't, so these numbers are only for information. The atoms then move, by 6.8 amu^½ Å in mass-weighted distance, and give 2.17 eV to phonons, so the emission peaks at 1.43 eV. Of that relaxation, 0.17 eV is the correction for the cell's size, mostly for the ions' polarisation beyond it. The motion and its forces are only those within the cell. By the forces that set off that motion, the phonons' mean energy is 36 meV, and so the Huang–Rhys factor is 60. That makes the band 0.66 eV wide at half its height in the cold, and 0.85 eV at 300 K. The two states' parabolas cross 0.24 eV up, which is the classical barrier to capture without light. Any error in HSE06's gap passes into these energies.", "At a charge of 0 and −1 at least one starting structure didn't settle, or rearranged the whole cell, and is left out.", "These further numbers aren't settled. A state at a charge of −1 isn't counted, since the whole cell rearranged. If it is counted, then by r²SCAN's own states, at +1, 0 and −1, (+1/−1) lies 1.90 eV below the conduction-band bottom."], "on_the_method": {"known_error": "Twenty donors' levels were 0.15 eV from measured ones on average, but the seven deeper than 0.1 eV were 0.4 off and the worst 1.4; formation energies were 0.5 eV off for Schottky and Frenkel pairs, nearly all in halides, and a like calculation of neutral oxygen vacancies was 0.8 eV off."}}, "run_times": {"this_property": ["Our DFT code, r²SCAN single point (30 atoms, 3×3×3 k-mesh): 15 s on 16 vCPUs (AMD EPYC).", "Our DFT code, HSE06 single point with band energies (30 atoms, 18 k-points, bands at 4 k-points): 5.5 min on 16 vCPUs (AMD EPYC).", "Our DFT code, r²SCAN single point with band energies (30 atoms, 48 k-points, bands at 4 k-points): 19 s on 16 vCPUs (AMD EPYC).", "Our DFT code, r²SCAN DFPT Γ-point phonons, permittivity and Born charges with their ground state (30 atoms, 3×3×3 k-mesh, further k-points of its own for the field's response): 2.9 min on 16 vCPUs (AMD EPYC).", "pydefect, finite-size charge corrections, 13 runs: 2 to 3 s each on 4 vCPUs (AMD EPYC), summing to 34 s.", "Its runs, timed or not, include those on the perfect crystal, and any on an element, but not those behind its hull of competing phases."]}}